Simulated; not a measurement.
{"formula": "Ca2Cu4Si3P", "space_group": "P4mm", "property": "relaxed structure and formation energy", "method": {"name": "r²SCAN", "program": "dft", "known_error": "On alloys and other crystals with few anions or none in our tests, it missed measured formation enthalpies by 0.05 eV per atom and volumes by 1.5% on average. Its competing phases and elements may have used any of our builds. Put on one zero, their energies agreed within 0.13 meV per atom in nine of ten, but about one magnetic run in fifty ended in another state."}, "notes": ["A learned potential took the relaxation's first steps, and DFT finished it. No distortion of lower symmetry was looked for, except any that an order of spins or orbitals brings, so the crystal may be unstable against one.", "The hull is built from a list of measured and predicted phases of these elements, in the same method. Most of those were relaxed by a learned potential and then loosely by DFT, which in a few left the potential's cell as it was.", "In our tests the cohesive energies of 22 transition metals missed by 0.4 eV per atom on average, and a compound carries its elements' errors in proportion.", "The states at the Fermi level are averaged over about 0.1 eV.", "A label such as Ca1 counts that element's sites, in the structure's order.", "Our list of phases has no other structure of this formula, so none was compared."], "structure": {"cell": {"a": 3.997, "c": 9.91}, "sites": [["Ca", "1a", 0, 0, 0], ["Ca", "1b", 0.5, 0.5, 0.4972], ["Cu", "2c", 0.5, 0, 0.2457], ["Cu", "2c", 0.5, 0, 0.7492], ["Si", "1a", 0, 0, 0.3782], ["Si", "1a", 0, 0, 0.6166], ["Si", "1b", 0.5, 0.5, 0.8776], ["P", "1b", 0.5, 0.5, 0.1102]], "relaxed_in": "r²SCAN", "before_relaxation": {"source": "a calculated one, made by putting other elements into a structure from the Materials Project or the Crystallography Open Database and relaxing it with the learned potential PET-OMat", "space_group": "P4mm", "cell": {"a": 4.022, "c": 9.933}, "sites": [["Ca", "1a", 0, 0, 0], ["Ca", "1b", 0.5, 0.5, 0.4975], ["Cu", "2c", 0.5, 0, 0.2454], ["Cu", "2c", 0.5, 0, 0.75], ["Si", "1a", 0, 0, 0.3785], ["Si", "1a", 0, 0, 0.6163], ["Si", "1b", 0.5, 0.5, 0.8791], ["P", "1b", 0.5, 0.5, 0.1109]]}}, "values": {"formation_energy_eV_per_atom": -0.517, "energy_above_hull_meV_per_atom": 15, "cohesive_energy_eV_per_atom": 4.23, "band_gap_eV": 0.0, "states_at_fermi_level_per_eV_per_atom": 0.26, "unenhanced_sommerfeld_coefficient_mJ_per_K2_per_mol_of_atoms": 0.62, "density_g_per_cm3": 4.72, "volume_Å3_per_atom": 15.83, "magnetic_order": "none", "dimensions_of_bonding": 3, "is_polar": true, "nearest_neighbours_Å": {"Si–P": 2.31, "Si–Si": 2.36, "Cu–Si": 2.37, "Ca–P": 3.03, "Ca–Si": 3.06}, "neighbours": {"Ca1": "4 P at 3.03 Å [CaP₄, all to one side, with angles of 83 and 138°]", "Ca2": "8 Si at 3.06 Å and 8 Cu (4 at 3.19 and 4 at 3.20 Å)", "Cu1": "2 Si at 2.39 Å, 2 P at 2.41 Å, 4 Cu at 2.83 Å and 4 Ca (2 at 3.15 and 2 at 3.19 Å)", "Cu2": "4 Si (2 at 2.37 and 2 at 2.39 Å), 4 Cu at 2.83 Å and 4 Ca (2 at 3.19 and 2 at 3.20 Å)", "Si1 and Si2": "1 Si at 2.36 Å, 4 Cu at 2.39 Å and 4 Ca at 3.06 Å", "Si3": "1 P at 2.31 Å and 4 Cu at 2.37 Å", "P": "1 Si at 2.31 Å, 4 Cu at 2.41 Å and 4 Ca at 3.03 Å"}, "shortest_distances_of_other_pairs_Å": {"Ca–Ca": 4.0}, "lowest_mixture_of_other_formulas": [{"formula": "CaCu2Si2", "space_group": "I4/mmm", "share_of_atoms": 0.429, "formation_energy_eV_per_atom": -0.432, "structure_is_from": "the Materials Project"}, {"formula": "CaCuP", "space_group": "P6_3/mmc", "share_of_atoms": 0.3, "formation_energy_eV_per_atom": -0.997, "structure_is_from": "the Materials Project"}, {"formula": "CaCu9Si4", "space_group": "I4/mcm", "share_of_atoms": 0.2, "formation_energy_eV_per_atom": -0.237, "structure_is_by_analogy": true}, {"formula": "Si", "share_of_atoms": 0.071}], "energy_above_that_mixture_meV_per_atom": 15}, "notes_on_the_results": {"notes": ["Through its 4 P, Ca1 shares edges with 4 Ca, and corners with 4 Ca (Ca–P–Ca 138°). That count leaves out Cu and Si.", "The formation energy is relative to fcc Ca, fcc Cu, diamond Si and black P (measured enthalpies usually start from red P or else from white P, which lies higher).", "No lower state came from starting with parallel spins."]}, "run_times": {"relaxation_and_ground_state": ["r²SCAN single point, 5 runs (10 atoms): from 10 s (196 k-points, light settings) to 21 s (588 k-points) on 4 vCPUs (AMD EPYC), summing to 69 s.", "r²SCAN relaxation (10 atoms, 256 k-points, 4 steps): 13 s on 16 vCPUs (AMD EPYC).", "r²SCAN single point with band energies (10 atoms, 294 k-points, bands at 149 k-points): 13 s on 16 vCPUs (AMD EPYC).", "Together these used 12 vCPU-minutes."]}}